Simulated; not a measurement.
{"reaction": "Ti(CH2Ph)(NMe2)3 → Ti(NMe2)3 + CH2Ph", "what": "Loss of CH2Ph from (benzyl)tris(dimethylamido)titanium as a radical, in the gas", "ligands": {"CH2Ph": "benzyl", "NMe2": "dimethylamido"}, "about": "Each species is calculated as one uncharged molecule in vacuum, in its lowest form found, whatever its form in a real solid, liquid or vapour. Molecules are chosen to fill series, and some have never been made.", "series": ["Loss of CH2Ph from M(CH2Ph)(NMe2)3 as a radical, in the gas", "Loss of X from Ti(NMe2)3X as a radical, in the gas"], "method": {"program": "The DFT code, in Gaussian basis sets, with all electrons and scalar relativity (X2C).", "structures": "Shapes, conformers and spins were searched with the learned potential OrbMol-v2. The lowest few of each spin were then relaxed in PBE0-D3(BJ), which also gave the harmonic vibrations. That used x2c-TZVPPall on C and H, and the energies' basis on other atoms.", "energies": "Single points on those structures, each with a search for lower electronic states, in x2c-TZVPPall (quadruple zeta from K on) with added diffuse functions, and with no counterpoise correction. Open shells are unrestricted, and so is a singlet where that lowers it. Each species has the spin that is lowest in ωB97M-V, which is the main method. ωB97M(2) is a double hybrid. Its second-order term can fail badly for a partly filled d shell, above all in the first row.", "CCSD(T)": "On restricted Hartree–Fock orbitals, in x2c-TZVPPall, plus MP2's change on going to x2c-QZVPPall with added diffuse functions. Hf to Hg instead have cc-pwCVTZ-PP and cc-pwCVQZ-PP, with core potentials. The valence is correlated, with any shells just under it, and the rest is frozen. It isn't extrapolated to a complete basis.", "thermal_terms": "An ideal gas at 1 bar, of rigid rotors with PBE0-D3(BJ)'s unscaled harmonic vibrations. The entropy of modes under about 100 cm⁻¹ is damped by Grimme's formula. Only one conformer counts, so entropies and free energies of floppy molecules are rough. All the methods share these terms, and the spin–orbit shift.", "charges_and_bond_orders": "Intrinsic charges and spin populations come from the DFT code's own form of intrinsic atomic orbitals, and bond orders are Wiberg–Mayer indices in similar orbitals.", "spin_orbit_coupling": "Only degenerate radicals' first-order lowering is counted, from their PBE0 orbitals, or for a free atom from the DFT code's built-in PBE atom."}, "check_against_measurements": "On 30 measured transition metals' bond enthalpies (nearly all to F, Cl or methyl, and none of them to Zr or Hf), ωB97M-V is off by a mean of 18 kJ/mol (4.8%), and passes the marks that were set beforehand. Its changes between like molecules are 23% off, and 47 of the 49 clear ones have the right sign. The other methods' mean errors are PBE0-D3(BJ) 3.7%, r²SCAN-D4 6.2%, ωB97M(2) 5.3%, CCSD(T) 3.8% on 25. CCSD(T)'s leaves out 1 case with a free Cu atom or opposed spins, withheld by a rule made after this check showed that such values can be far off.", "check_of_the_search": "Of 139 random reactions that were searched again, with 2.5 times the effort and other random starts, 0 of 263 species and 2 of 32 saddles came out over 4 kJ/mol lower. The largest fall in a barrier was 41 kJ/mol (13%). The reaction enthalpies moved by a mean of 0.1 kJ/mol (0.04%). That leaves out 1 whose repeat hadn't ended.", "doubts": ["Some of these results are doubtful; see the notes after them."], "products_less_reactants": {"enthalpy_at_298_K_kJ_per_mol": {"ωB97M-V": 231.2, "PBE0-D3(BJ)": 230.2, "r²SCAN-D4": 234.3, "ωB97M(2)": 254.5, "CCSD(T)": 258.4}, "agreement": "The 5 values agree on its sign. They span 28 kJ/mol, or 12% of ωB97M-V's.", "its_parts_kJ_per_mol": {"ωB97M-V electronic energy": 240.2, "spin–orbit shift": 0.0, "PBE0-D3(BJ) zero-point energy": -10.0, "heating to 298 K": 1.0}, "PBE0-D3(BJ)_entropy_at_298_K_J_per_mol_K": 195, "ωB97M-V_Gibbs_energy_at_1_bar_kJ_per_mol": {"298 K": 173, "500 K": 132, "700 K": 91}, "D3(BJ)_dispersion's_part_of_PBE0's_value_kJ_per_mol": 34.6}, "the_broken_bond_in_PBE0-D3(BJ)": {"ligand": "CH2Ph", "distances_Å": {"Ti–C": 2.139}, "bond_order": 0.67, "relaxed_force_constant_N_per_m": 157, "ligand's_intrinsic_charge_e": -0.47, "ligand's_Bader_charge_e": -0.56, "electronic_energy_to_part_the_unrelaxed_fragments_kJ_per_mol": 305, "their_relaxation_afterwards_kJ_per_mol": {"the rest": -21, "the ligand": -44}}, "ceilings_on_the_rate": {"method": "A rough ceiling, as no path was searched: the equilibrium constant, times the rate at which the two products would rejoin if every collision of hard spheres 5 Å across did so, and at most kT/h. A barrier to rejoining, a change of spin or the need to line up makes the real rate lower, perhaps by powers of ten. It's the forward rate alone, in the high-pressure limit, so a small molecule at a reactor's pressure can be far slower, and a surface far faster. The rates aren't checked against measurements, and an error of 10 kJ/mol changes one 8-fold at 300 °C. The methods share their entropies, whose error can be tenfold too, and isn't in the spread.", "200 °C": {"log10_of_the_rate_per_s": {"ωB97M-V": -5.5, "PBE0-D3(BJ)": -5.4, "r²SCAN-D4": -5.8, "ωB97M(2)": -8.0, "CCSD(T)": -8.5}, "spread_across_methods_in_powers_of_ten": 3.1, "in_ωB97M-V": {"set_by": "the products' parting", "ΔH_kJ_per_mol": 230, "log10_of_the_prefactor_of_exp(−ΔH/RT)_per_s": 19.9}}, "300 °C": {"log10_of_the_rate_per_s": {"ωB97M-V": -1.0, "PBE0-D3(BJ)": -0.9, "r²SCAN-D4": -1.3, "ωB97M(2)": -3.1, "CCSD(T)": -3.5}, "spread_across_methods_in_powers_of_ten": 2.6, "in_ωB97M-V": {"set_by": "the products' parting", "ΔH_kJ_per_mol": 228, "log10_of_the_prefactor_of_exp(−ΔH/RT)_per_s": 19.8}}, "400 °C": {"log10_of_the_rate_per_s": {"ωB97M-V": 2.1, "PBE0-D3(BJ)": 2.2, "r²SCAN-D4": 1.9, "ωB97M(2)": 0.3, "CCSD(T)": 0.0}, "spread_across_methods_in_powers_of_ten": 2.2, "in_ωB97M-V": {"set_by": "the products' parting", "ΔH_kJ_per_mol": 227, "log10_of_the_prefactor_of_exp(−ΔH/RT)_per_s": 19.7}}}, "species": [{"species": "Ti(CH2Ph)(NMe2)3", "name": "(benzyl)tris(dimethylamido)titanium", "formula": "C13H25N3Ti", "spin": "singlet", "starts_relaxed": {"by the learned potential": 40, "by DFT, until clearly higher": 1}, "in_PBE0-D3(BJ)": {"bonds_to_the_centre": [{"ligand": "CH2Ph", "count": 1, "distances_Å": {"Ti–C": 2.139}, "bond_order": 0.67, "relaxed_force_constant_N_per_m": 157, "ligand's_intrinsic_charge_e": -0.47}, {"ligand": "NMe2", "count": 3, "distances_Å": {"Ti–N": 1.885}, "bond_order": 1.02, "relaxed_force_constant_N_per_m": 318, "ligand's_intrinsic_charge_e": -0.28}], "angles_degrees": {"C–Ti–N": [106, 110], "N–Ti–N": [111, 113]}, "centre's_charge_e": {"intrinsic": 1.31, "Bader": 2.05}, "dipole_moment_D": 2.33, "highest_filled_level_eV": -5.61, "orbital_gap_eV": 4.99, "zero_point_energy_kJ_per_mol": 953.0, "entropy_at_298_K_J_per_mol_K": 636, "strongest_harmonic_infrared_bands_[cm⁻¹,km/mol]": [[989, 315], [998, 153], [1297, 149], [2975, 548], [3015, 219]], "atoms_Å": "Ti 0.000 0.000 0.000; C -2.887 -1.413 1.553; C -4.248 -1.181 1.660; C -4.722 -0.078 2.357; C -3.810 0.781 2.955; C -2.449 0.548 2.846; C -1.950 -0.551 2.137; C -0.504 -0.747 1.940; H -2.532 -2.277 1.001; H -4.946 -1.868 1.195; H -5.786 0.104 2.441; H -4.162 1.641 3.512; H -1.748 1.233 3.311; H -0.225 -1.805 1.926; H 0.093 -0.234 2.698; C 2.508 0.894 0.937; N 1.884 0.048 -0.050; C 2.831 -0.663 -0.864; H 3.133 0.316 1.631; H 3.145 1.660 0.472; H 1.755 1.416 1.537; H 2.316 -1.284 -1.597; H 3.485 0.029 -1.412; H 3.480 -1.312 -0.259; C -1.735 -1.135 -2.204; N -0.688 -1.256 -1.228; C -0.205 -2.607 -1.085; H -2.052 -0.096 -2.301; H -1.400 -1.477 -3.193; H -2.614 -1.735 -1.929; H 0.223 -2.985 -2.024; H 0.576 -2.666 -0.322; H -1.008 -3.296 -0.786; C -2.165 1.856 -0.259; N -0.728 1.724 -0.242; C -0.056 2.981 -0.426; H -2.516 2.258 -1.221; H -2.658 0.894 -0.095; H -2.516 2.528 0.535; H 1.026 2.847 -0.428; H -0.312 3.695 0.370; H -0.336 3.447 -1.381"}}, {"species": "Ti(NMe2)3", "name": "tris(dimethylamido)titanium", "formula": "C6H18N3Ti", "spin": "doublet", "⟨S²⟩_in_ωB97M-V": 0.754, "starts_relaxed": {"by the learned potential": 32, "by DFT, until clearly higher": 1}, "in_PBE0-D3(BJ)": {"bonds_to_the_centre": [{"ligand": "NMe2", "count": 3, "distances_Å": {"Ti–N": 1.912}, "bond_order": 0.94, "relaxed_force_constant_N_per_m": 294, "ligand's_intrinsic_charge_e": -0.37}], "angles_degrees": {"N–Ti–N": [120]}, "centre's_charge_e": {"intrinsic": 1.12, "Bader": 1.73}, "centre's_intrinsic_spin_population": 1.11, "dipole_moment_D": 0.0, "highest_filled_level_eV": -4.65, "orbital_gap_eV": 4.0, "zero_point_energy_kJ_per_mol": 640.9, "entropy_at_298_K_J_per_mol_K": 517, "strongest_harmonic_infrared_bands_[cm⁻¹,km/mol]": [[599, 210], [991, 456], [1292, 172], [2966, 762], [3002, 274]], "atoms_Å": "Ti 0.000 0.000 0.000; C 2.470 1.646 0.042; N 1.031 1.610 0.056; C 0.455 2.928 0.118; H 2.889 0.636 0.031; H 2.859 2.181 -0.837; H 2.869 2.151 0.934; H 0.750 3.463 1.033; H -0.637 2.882 0.096; H 0.770 3.545 -0.736; C -2.789 -0.985 0.243; N -1.807 -0.005 0.630; C -2.342 0.972 1.542; H -2.372 -1.697 -0.473; H -3.659 -0.514 -0.237; H -3.162 -1.555 1.107; H -2.731 0.500 2.455; H -1.574 1.685 1.849; H -3.170 1.542 1.092; C 1.922 -1.640 -1.560; N 0.781 -1.607 -0.683; C 0.298 -2.927 -0.370; H 1.687 -2.147 -2.507; H 2.773 -2.170 -1.108; H 2.254 -0.629 -1.811; H -0.545 -2.882 0.324; H -0.036 -3.466 -1.269; H 1.077 -3.539 0.106"}}, {"species": "CH2Ph", "name": "benzyl radical", "formula": "C7H7", "smiles": "[CH2]c1ccccc1", "spin": "doublet", "⟨S²⟩_in_ωB97M-V": 0.791}], "notes_on_the_results": {"doubts": ["ωB97M-V's reaction energy is 27 kJ/mol below CCSD(T)'s 267 (both electronic), so the main value is unsure."]}, "run_times": ["search over shapes, conformers and spins, with the learned potential OrbMol-v2, 3 runs (14 to 42 atoms): 38 to 667 s each on 4 vCPUs (AMD EPYC).", "PBE0-D3(BJ) relaxations and vibrations, in the DFT code, 2 runs (28 to 42 atoms): 239 to 651 s each on 16 vCPUs (AMD EPYC).", "single points in four functionals, with PBE0's charges and bond orders, in the DFT code, 2 runs (28 to 42 atoms): 211 to 417 s each on 16 vCPUs (AMD EPYC).", "PBE0-D3(BJ) relaxations and vibrations, in the DFT code (14 atoms): 91 s on 4 vCPUs (AMD EPYC).", "single points in four functionals, with PBE0's charges and bond orders, in the DFT code (14 atoms): 86 s on 4 vCPUs (AMD EPYC).", "CCSD(T) in a triple-zeta basis, and MP2 in a quadruple-zeta one, in the DFT code, 2 runs (28 to 42 atoms): 116 to 217 s each on one H200.", "CCSD(T) in a triple-zeta basis, and MP2 in a quadruple-zeta one, in the DFT code (14 atoms): 287 s on 16 vCPUs (AMD EPYC).", "PBE0-D3(BJ) single points of the two unrelaxed fragments, in the DFT code (28 atoms): 20 s on 16 vCPUs (AMD EPYC)."]}